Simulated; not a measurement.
{"formula": "Bi2FeTiO6", "space_group": "P1", "property": "refractive index and optical absorption", "method": {"name": "r²SCAN+U by independent particles, moved to HSE06's gap, without excitons, local fields, phonons or spin–orbit coupling", "program": "dft", "known_error": "We have no test on magnets, and in our tests on 54 other crystals with direct gaps over 1.2 eV, it missed the refractive index measured below the gap by 3% on average."}, "notes": ["Those differ slightly, which adds to the error of any difference between the runs, and can by itself fail a check.", "In a magnet one shift for all transitions is crude, and those within an ion's own shell, which colour many such crystals, are missing. If p, d or f levels of Bi form a band edge, spin–orbit coupling mixes them, which can brighten a weak or forbidden transition, though not one that parity forbids, and can shrink the spread between polarisations.", "The onsets share the error of HSE06's gap. In our tests on 44 magnetic insulators of 3d metals, HSE06 missed the measured gap, mostly an edge of absorption, by 0.7 eV on average, and was usually too wide.", "The remaining notes are on the crystal's structure and ground state.", "In our tests on oxides, the gap in r²SCAN with a U missed measured ones by 0.5 eV on average, and was about as often too wide as too narrow.", "With spin–orbit coupling a gap in r²SCAN+U is usually too narrow, so it needn't be nearer the real one than the gap without.", "r²SCAN+U can choose the wrong magnetic order, or give one to a crystal that really has none.", "With a U, an order of the d orbitals can distort a crystal far more than it really does."], "caution": "Some of these results are doubtful; see the notes after them.", "values": {"refractive_index_at_long_wavelengths": 2.47, "electronic_permittivity": 6.08, "refractive_index_at_589_nm": 2.62, "refractive_index_at_589_nm_by_polarisation": {"perpendicular to the ab plane": 2.54, "at 4° from b": 2.65, "at 24° from a": 2.67}, "birefringence_at_long_wavelengths": 0.102, "birefringence_at_589_nm": 0.134, "abbe_number": null, "onset_of_direct_absorption_at_1_per_μm_eV": 2.52, "onset_above_band_gap_eV": 0.28, "onset_of_direct_absorption_at_10_per_μm_eV": 3.65, "direct_absorption_at_589_nm_per_μm": 0, "efficiency_of_an_ideal_solar_cell_0.5_μm_thick_by_direct_absorption_percent": 10.2}, "structure": {"cell": {"a": 5.575, "b": 5.648, "c": 5.658, "alpha": 92.71, "beta": 118.37, "gamma": 118.22}, "sites": [["Bi", "1a", 0, 0, 0], ["Bi", "1a", 0.0176, 0.5134, 0.508], ["Fe", "1a", 0.4565, 0.2314, 0.674], ["Ti", "1a", 0.4457, 0.7281, 0.164], ["O", "1a", 0.3072, 0.3964, 0.8501], ["O", "1a", 0.3477, 0.4745, 0.3561], ["O", "1a", 0.47, 0.0343, 0.3543], ["O", "1a", 0.4699, 0.9193, 0.8536], ["O", "1a", 0.901, 0.8903, 0.3372], ["O", "1a", 0.9512, 0.5729, 0.8694]], "relaxed_in": "r²SCAN+U (U = 2.5 eV on Fe and 1.4 eV on Ti)", "starting_structure": "a calculated one from the Materials Project"}, "ground_state": {"method": "r²SCAN+U", "program": "dft", "energy_above_hull_meV_per_atom": 39, "magnetic_order": "antiferromagnetic"}, "notes_on_the_results": {"notes": ["Every transition is moved up by 0.38 eV, which makes the least direct gap 2.32 eV, as in HSE06. The band gap in HSE06 is 2.24 eV, and without phonons nothing is absorbed between the two.", "The transition across r²SCAN+U's least direct gap is weak: its Kane energy 2|p|²/m is 0.03 eV, as a mean over polarisations. The first transition at that point whose mean Kane energy is 1 eV or more lies 1.67 eV higher.", "Some polarisation reaches 1 per μm at 2.45 eV, and at 2.55 eV all of them do, a spread of 0.09 eV. The first polarisation lies at 56° from b and the last at 26° from c, 71° apart.", "Up to 9 eV, the mean ε₂, smoothed, has peaks of 0.64 at 2.8 eV and 8.8 at 7.0 eV.", "The mean index rises by 0.1830 from 656 to 486 nm, for an Abbe number of 8.8, which doesn't count, since the crystal absorbs at or near those wavelengths.", "Sunlight (AM1.5G) offers 10.0 mA/cm² above the band gap of 2.24 eV, of which a film 500 nm thick on a mirror, with no reflection at its front, absorbs 5.8 by direct transitions. With only the radiative loss of a perfect absorber with that gap, a film's efficiency would be 10.2%.", "Spin–orbit coupling, which is left out, narrows the band gap by an estimated 0.41 eV, and may move the onsets by as much. The absorption at 589 nm could then be much stronger. A solar cell's efficiency could be far from this one.", "The remaining notes are on the crystal's structure and ground state.", "The crystal's relaxation began in space group R3 with 10 atoms in the primitive cell, and didn't keep that symmetry."]}, "run_times": {"this_property": ["HSE06 single point with band energies (20 atoms, 36 k-points, bands at 8 k-points, spin-polarised): 80 s on 16 vCPUs (AMD EPYC).", "PBEsol+U single point, 2 runs (20 atoms, 12 k-points, spin-polarised): 9 to 21 s each on 4 vCPUs (Intel Xeon).", "PBEsol+U search for the lowest filling of the orbitals (20 atoms, 12 k-points, spin-polarised, light settings): 51 s on 4 vCPUs (Intel Xeon Platinum 8259CL).", "HSE06 single point with band energies (20 atoms, 36 k-points, bands at 8 k-points, spin-polarised): 13 min on 16 vCPUs (AMD EPYC).", "r²SCAN+U single point with independent-particle optics, 2 runs (20 atoms, 200 k-points, spin-polarised): 3.6 min (1 k-point for the optics, 49 empty bands) and 24 min (78 empty bands) on 16 vCPUs (AMD EPYC).", "Together these used 11 vCPU-hours."]}}